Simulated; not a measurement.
{"formula": "AgMg2InS4", "space_group": "I-42m", "property": "point defect", "of": {"defect": "interstitial H"}, "method": {"name": "r²SCAN supercell at one k-point, searched from several starting structures in PBEsol, corrected for its size, and set against HSE06's band edges", "program": "VASP 6.6.1, with our DFT code for the band edges and the permittivity, and pydefect 0.10.1 for the correction", "known_error": "Hydrogen's levels were 0.07 eV from measured ones on average in eight semiconductors; formation energies were 0.5 eV off for Schottky and Frenkel pairs, nearly all in halides, and a like calculation of neutral oxygen vacancies was 0.8 eV off."}, "notes": ["Charges from +1 to −1 were calculated, in a supercell of 48 atoms whose images lie 10.8 Å apart. There, at one mean-value k-point, away from Γ, VASP relaxed eleven defect structures with PBEsol, and then, with r²SCAN, the best at each charge that the defect held. A relaxation stops, often at its first step in the second functional, once it is predicted to gain under 4 meV more in the first or 8 meV in the second, and that gain is counted. One that runs out of steps may have up to 50 meV left. The size correction (after Kumagai and Oba) uses a static permittivity of 7.4 to 7.6 by axis.", "Only its likeliest places were calculated, so a lower one may have been missed. Only the nearest neighbours are listed, so longer bonds may be left out. HSE06 often makes so wide a gap too narrow, by a few tenths of an eV or, in the widest, by over 2 eV, so levels may lie further from one edge or both than is given, and one just inside the true gap may be missed. The edges' error also passes into the formation energies of charged states, and of those with a shallow or localised carrier.", "The remaining notes are on the crystal's structure and ground state.", "r²SCAN puts Cu's and Ag's filled d levels too high, so such a compound's gap is typically 0.6 to 1.1 eV too narrow, and can close."], "caution": "Some of these results are doubtful; see the notes after them.", "structure": {"cell": {"a": 5.797, "c": 11.238}, "sites": [["Ag", "2a", 0, 0, 0], ["Mg", "4d", 0, 0.5, 0.25], ["In", "2b", 0, 0, 0.5], ["S", "8i", 0.2429, 0.2429, 0.3698]], "relaxed_in": "r²SCAN", "starting_structure": "a calculated one from the Alexandria database"}, "values": {"host_band_gap_eV": 2.82, "stable_charges": [1, -1], "transition_levels": [{"charges": "+1/-1", "above_valence_band_eV": 2.08, "below_conduction_band_eV": 0.73}], "formation_energy_with_fermi_level_at_valence_band_top_eV": {"+1": -0.12, "-1": 4.05}, "formation_energy_with_fermi_level_in_mid_gap_eV": 1.29, "growth_for_these_energies": {"favours_the_defect": "most", "chemical_potentials_from_elements_at_0_K_eV": {"H": -0.71}, "in_equilibrium_with": ["H₂ gas at 1000 K and 1 bar"]}}, "ground_state": {"method": "r²SCAN", "program": "our DFT code", "energy_above_hull_meV_per_atom": 15, "magnetic_order": "none"}, "notes_on_the_results": {"notes": ["Aligned by the mean electrostatic potential, HSE06's valence-band top lies 0.49 eV below r²SCAN's, and its conduction-band bottom 0.12 eV above r²SCAN's, whose gap is 2.21 eV with the supercell's settings. Unless it is said below, a deep level stays put while those edges move, so its depth changes by that edge's shift.", "The level (+1/−1) takes more than one electron at once (negative U), and there the charge 0 lies 0.41 eV higher with its electron self-trapped (and its self-interaction taken out).", "At a charge of +1, it has 1 S at 1.39 Å. At a charge of −1, it has 1 In at 2.02 Å and 2 Mg at 2.12 Å.", "The following capture's numbers are only for information, and aren't settled, since one of its two states is never stable. At a charge of 0 the defect can capture a hole from the valence-band top, which frees 2.49 eV. The atoms then move, by 7.5 amu^½ Å in mass-weighted distance, and give 0.90 eV to phonons, so the emission peaks at 1.59 eV. Of that relaxation, 0.12 eV is the correction for the cell's size, mostly for the ions' polarisation beyond it. The motion and its forces are only those within the cell. By the forces that set off that motion, the phonons' mean energy is 28 meV, and so the Huang–Rhys factor is 32. That makes the band 0.37 eV wide at half its height in the cold, and 0.53 eV at 300 K. The two states' parabolas cross 0.70 eV up, which is the classical barrier to capture without light. Any error in HSE06's gap passes into these energies. This capture is at the level (+1/0), 2.49 eV above the valence-band top and 0.32 eV below the conduction-band bottom. That isn't among the levels above, since the state at a charge of 0 misses being stable by 0.41 eV where it comes nearest. In that state the electron traps itself. 42% of its orbital is on one In, with 39% in all on three S nearby. The In's 4 bonds to S, of 2.44 to 2.60 Å, lengthen by between 0.12 and 0.22 Å. The In moves 0.38 Å relative to those neighbours.", "With the Fermi level at the valence-band top, the formation energy is 2.38 eV at a charge of 0. By these runs that charge is never stable.", "H₂ is taken as no richer than at 1000 K and 1 bar, and all else is at 0 K. Steam and hydrogen's other gaseous compounds are counted only as solids at 0 K, so in a crystal that hydrogen reduces easily the true formation energy is higher. With the Fermi level less than 0.12 eV above the valence-band top its energy is below zero, so it would form until it had pushed the Fermi level back."]}, "run_times": {"this_property": ["Our DFT code, r²SCAN single point (8 atoms, 75 k-points): 7 s on 4 vCPUs (AMD EPYC).", "Our DFT code, HSE06 single point (8 atoms, 75 k-points): 27 s on 16 vCPUs (AMD EPYC).", "Our DFT code, r²SCAN single point with band energies (8 atoms, 5×5×5 k-mesh, bands at 4 k-points): 8 s on 4 vCPUs (AMD EPYC).", "Our DFT code, r²SCAN DFPT Γ-point phonons, permittivity and Born charges with their ground state (8 atoms, 75 k-points, further k-points of its own for the field's response): 19 s on 16 vCPUs (AMD EPYC).", "pydefect, finite-size charge corrections, 14 runs: 2 to 3 s each on 4 vCPUs (AMD EPYC), summing to 30 s.", "Its runs, timed or not, include those on the perfect crystal, and any on an element, but not those behind its hull of competing phases."]}}